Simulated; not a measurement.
{"formula": "NaYRuH6", "space_group": "F-43m", "property": "refractive index and optical absorption", "method": {"name": "r²SCAN by independent particles, moved to HSE06's gap, without excitons, local fields, phonons or spin–orbit coupling", "program": "dft", "known_error": "In our tests on 54 crystals with direct gaps over 1.2 eV, it missed the refractive index measured below the gap by 3% on average, while Abbe numbers were about a quarter too high, and absorption near the edge was often only half the measured."}, "notes": ["If this gap lies between the filled and the empty d levels of Ru, excitations within that shell can absorb light far below it.", "The onsets share the error of HSE06's gap. In our tests on 13 compounds of Ru, Rh or Os without moments, to which it gave under 2.3 eV, HSE06's gap was always wider than the measured one, by 0.35 eV on average.", "The remaining notes are on the crystal's structure and ground state.", "The gap in r²SCAN is typically 20 to 30% too narrow, by our tests."], "caution": "Some of these results are doubtful; see the notes after them.", "structure": {"cell": {"a": 6.994}, "sites": [["Na", "4a", 0, 0, 0], ["Y", "4b", 0.5, 0.5, 0.5], ["Ru", "4c", 0.25, 0.25, 0.25], ["H", "24g", 0.0075, 0.25, 0.25]], "relaxed_in": "r²SCAN", "starting_structure": "a calculated one, made by putting other elements into a structure from the Materials Project or the Crystallography Open Database and relaxing it with the learned potential PET-OMat"}, "values": {"refractive_index_at_long_wavelengths": 2.19, "electronic_permittivity": 4.8, "refractive_index_at_589_nm": 2.26, "abbe_number": 23, "onset_of_direct_absorption_at_1_per_μm_eV": 4.05, "onset_above_band_gap_eV": 0.1, "onset_of_direct_absorption_at_10_per_μm_eV": 5.4, "direct_absorption_at_589_nm_per_μm": 0, "efficiency_of_an_ideal_solar_cell_0.5_μm_thick_by_direct_absorption_percent": 0.0}, "ground_state": {"method": "r²SCAN", "program": "dft", "energy_above_hull_meV_per_atom": 0, "magnetic_order": "none"}, "notes_on_the_results": {"notes": ["Every transition is moved up by 1.04 eV, which makes the least direct gap 4.00 eV, as in HSE06. The band gap in HSE06 is 3.95 eV, and without phonons nothing is absorbed between the two.", "The transition across r²SCAN's least direct gap, at X, is weak: its Kane energy 2|p|²/m is 0.19 eV, as a mean over polarisations. That is summed over the 2 transitions within about 0.03 eV of the lowest. The first transition at that point whose mean Kane energy is 1 eV or more lies 1.49 eV higher.", "Up to 11 eV, the mean ε₂, smoothed by 0.1 eV, has peaks of 12 at 5.8 eV, 12 at 6.8 eV and 6.3 at 9.3 eV.", "Spin–orbit coupling, which is left out, narrows the band gap by 0.08 eV, and may move the onsets by as much."]}, "run_times": {"this_property": ["HSE06 single point with band energies (9 atoms, 5×5×5 k-mesh, bands at 4 k-points): 11 s on 16 vCPUs (AMD EPYC).", "r²SCAN single point with independent-particle optics (9 atoms, 6×6×6 k-mesh, 53 bands, k·p interpolation between the k-points): 20 s on 4 vCPUs (Intel Xeon).", "r²SCAN single point with independent-particle optics (9 atoms, 6×6×6 k-mesh, 1 k-point for the optics, 24 empty bands): 5 s on 4 vCPUs (AMD EPYC).", "Together these used 4.6 vCPU-minutes."]}}